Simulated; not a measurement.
{"formula": "ScZr14Ti", "space_group": "Amm2", "property": "orbital make-up of the electronic states", "method": {"name": "r²SCAN, with Löwdin's projections of the states", "program": "our DFT code", "known_error": "In our tests on 61 crystals, our DFT code and VASP agreed within 0.05 eV on a centre and 1 point on a share nine times in ten, but another choice of orbitals often changes a share by 10 to 60% of itself, and typically moves a centre by 0.1 eV, or by 0.3 for an early metal's d and 0.7 for a metal's p."}, "notes": ["Our DFT code projects the states on free atoms' orbitals, made orthogonal by Löwdin's method, and our own script averages over energy, so counts and shares are approximate.", "A shell's centre is the mean energy of the middle 80% of its filled states, over all its element's atoms, and its marks are the means around their 10% and 90% points. Its count includes its share of the bonds, so a formally empty shell has one too.", "Energies are from the Fermi level, and states are counted down to −17 eV. A shell may have gaps between its marks, so its centre is a mean and needn't be a level. Weight in a distant band can pull a mark far out, and the centre too.", "Densities of states are of both spins, and are converged to about 5%, except beside narrow peaks and in dips. Those at the Fermi level are averaged over about 0.1 eV, so beside a steep edge they take in its tail.", "The rest of the states lies in shells that aren't named, such as most elements' outer s, or in no orbital, as between the atoms. Most metals' empty p shells aren't projected on, so their neighbours' counts and shares take in part of that weight.", "The d shell of Sc is wide enough to take in part of the neighbours' states, so its weight in the filled states and at the Fermi level can be too high.", "The remaining notes are on the crystal's structure and ground state.", "r²SCAN can give a metal moments that are too large, or that the real one lacks, and can choose the wrong order."], "structure": {"cell": {"a": 9.804, "b": 7.678, "c": 9.811}, "sites": [["Sc", "2a", 0, 0, 0], ["Zr", "2b", 0.5, 0, 0.0147], ["Zr", "2b", 0.5, 0, 0.5739], ["Zr", "4c", 0.2343, 0, 0.2304], ["Zr", "4c", 0.2658, 0, 0.7835], ["Zr", "4d", 0, 0.2122, 0.7234], ["Zr", "4e", 0.5, 0.2081, 0.2903], ["Zr", "8f", 0.2451, 0.2121, 0.5073], ["Ti", "2a", 0, 0, 0.4409]], "relaxed_in": "r²SCAN", "starting_structure": "a calculated one from the Alexandria database"}, "values": {"filled_shells": {"Sc 3d": {"electrons_per_atom": 1.7, "centre_eV": -1.21, "lower_mark_eV": -2.5, "upper_mark_eV": -0.2}, "Zr 4d": {"electrons_per_atom": 3.1, "centre_eV": -1.38, "lower_mark_eV": -2.6, "upper_mark_eV": -0.3}, "Ti 3d": {"electrons_per_atom": 2.8, "centre_eV": -1.11, "lower_mark_eV": -2.3, "upper_mark_eV": -0.3}}, "states_at_the_fermi_level_per_eV_per_atom": 1.18, "mean_states_per_eV_per_atom_in_ranges_from_the_fermi_level": {"−1.5 to 0 eV": 1.24, "−0.3 to 0 eV": 1.15, "0 to 0.3 eV": 1.22, "0 to 1.5 eV": 1.35}, "shares_at_the_fermi_level_percent": {"Zr 4d": 79, "Ti 3d": 6, "Sc 3d": 4, "the rest": 12}, "states_at_the_fermi_level_per_eV_per_atom_of_its_element": {"Sc 3d": 0.75, "Zr 4d": 1.06, "Ti 3d": 1.06}}, "ground_state": {"method": "r²SCAN", "program": "our DFT code", "energy_above_hull_meV_per_atom": 76, "magnetic_order": "ferromagnetic"}, "notes_on_the_results": {"notes": ["Within 1.5 eV of the Fermi level the density of states, per eV and atom and averaged over about 0.1 eV, is highest (1.57) at +0.95 eV. Within 1.5 eV of the Fermi level it is lowest (0.79) at −1.35 eV."]}, "run_times": {"this_property": ["Our DFT code, r²SCAN single point with density of states (16 atoms, 144 k-points, 847-point k-mesh for the density of states, spin-polarised): 5.6 min on 16 vCPUs (Intel Xeon)."]}}